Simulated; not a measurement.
{"formula": "HgBeS2", "space_group": "I-42d", "property": "point defect", "of": {"defect": "S on Hg's site"}, "method": {"name": "DD-RSH-CAM supercell at one k-point, with the atoms held where r²SCAN left them after a search in PBEsol, and corrected for its size", "program": "VASP 6.6.1, with our DFT code for the band gap and the permittivities, and pydefect 0.10.1 for the correction"}, "notes": ["Charges from +4 to −2 were calculated, in a supercell of 48 atoms whose images lie 10.1 Å apart. There, at one mean-value k-point, away from Γ, VASP relaxed 27 defect structures with PBEsol, and then, with r²SCAN, the best at each charge that the defect held. A relaxation stops, often at its first step in the second functional, once it is predicted to gain under 4 meV more in the first or 8 meV in the second, and that gain is counted. One that runs out of steps may have up to 50 meV left. The size correction (after Kumagai and Oba) uses a static permittivity of 12.8 to 19.1 by axis.", "Only the nearest neighbours are listed, so longer bonds may be left out.", "The remaining notes are on the crystal's structure and ground state.", "The gap in r²SCAN is typically 20 to 30% too narrow, by our tests."], "caution": "Some of these results are doubtful; see the notes after them.", "structure": {"cell": {"a": 5.481, "c": 10.228}, "sites": [["Hg", "4a", 0, 0, 0], ["Be", "4b", 0, 0, 0.5], ["S", "8d", 0.3182, 0.25, 0.125]], "relaxed_in": "r²SCAN", "starting_structure": "a calculated one from the Alexandria database"}, "values": {"host_band_gap_eV": 2.85, "stable_charges": [2, 1, 0, -1, -2], "transition_levels": [{"charges": "+2/+1", "above_valence_band_eV": 0.15, "below_conduction_band_eV": 2.7}, {"charges": "+1/0", "above_valence_band_eV": 0.73, "below_conduction_band_eV": 2.12}, {"charges": "0/-1", "above_valence_band_eV": 2.05, "below_conduction_band_eV": 0.8}, {"charges": "-1/-2", "above_valence_band_eV": 2.27, "below_conduction_band_eV": 0.58}]}, "ground_state": {"method": "r²SCAN", "program": "our DFT code", "energy_above_hull_meV_per_atom": 45, "magnetic_order": "none"}, "notes_on_the_results": {"notes": ["VASP then ran DD-RSH-CAM on six of the defect's structures and on the perfect cell, with the atoms held. Those are the states that were stable in r²SCAN or might become so, and the hybrid hasn't tested any other charge. The valence-band top is the perfect cell's highest level, moved by r²SCAN's step from its k-point to the true top, and the gap of 2.8 eV is DD-RSH-CAM's by our DFT code. These values leave out spin–orbit coupling, which hardly changes the ground state's gap. DD-RSH-CAM's share of exact exchange falls from 100% at short range to 15% at long range, which is the inverse of the crystal's electronic permittivity, and is half way between at 0.4 Å.", "As the Fermi level rises through the gap, the defect's charge goes from +2 to +1, then 0, then −1, then −2. (+2/+1) lies 0.15 eV above the valence-band top and 2.70 eV below the conduction-band bottom. (+1/0) lies 0.73 eV above the valence-band top and 2.12 eV below the conduction-band bottom. (0/−1) lies 2.05 eV above the valence-band top and 0.80 eV below the conduction-band bottom. (−1/−2) lies 2.27 eV above the valence-band top and 0.58 eV below the conduction-band bottom.", "Counting from the valence-band top, the study from r²SCAN's energies, in HSE06's gap of 2.5 eV, has (+2/+1) at 0.17 eV; (+1/0) at 0.65 eV; (0/−1) at 1.73 eV; (−1/−2) at 2.01 eV. That puts (+2/+1) 2.33 eV, (+1/0) 1.84 eV, (0/−1) 0.77 eV and (−1/−2) 0.48 eV below HSE06's conduction-band bottom.", "At a charge of +2, it has 2 S at 2.04 to 2.09 Å, where Hg had 4 S at 2.56 Å (of which 2 S are now 2.81 to 2.93 Å away), and lies 0.4 Å off the site. At a charge of +1, with one unpaired electron and 76% of the atoms' spin on three S, it has 2 S at 2.07 to 2.12 Å, where Hg had 4 S at 2.56 Å (of which 2 S are now 2.96 to 2.99 Å away), and lies 0.6 Å off the site. At a charge of 0, it has 2 S at 2.10 to 2.14 Å, where Hg had 4 S at 2.56 Å (of which 2 S are now 2.95 to 3.23 Å away), and lies 0.7 Å off the site. At a charge of −1, with one unpaired electron and 61% of the atoms' spin on one S, it has 1 S at 2.03 Å, where Hg had 4 S at 2.56 Å (of which 3 S are now 2.83 to 3.29 Å away), and lies 0.9 Å off the site. At a charge of −2, it has 1 S at 2.04 Å, where Hg had 4 S at 2.56 Å (of which 3 S are now 3.04 to 3.40 Å away), and lies 1.3 Å off the site.", "That near the valence-band top, and at so high a charge, (+2/+1) may not lie in the gap at all, given the error of the correction for the cell's size.", "The charge −1 is stable by only 0.11 eV, which is within this method's error, so it may not be stable at all."], "on_the_method": {"known_error": "This sort of defect wasn't checked systematically, but donors' levels deeper than 0.1 eV were 0.4 eV from measured ones on average, and anion vacancies' 0.2 eV."}}, "run_times": {"this_property": ["Our DFT code, r²SCAN DFPT permittivity and Born charges with their ground state (8 atoms, 5×5×5 k-mesh, further k-points of its own for the field's response): 12 s on 16 vCPUs (AMD EPYC).", "Our DFT code, RPA@r²SCAN dielectric matrix at one q-point with its ground state (8 atoms, 4 k-points, 641 empty bands, 150 eV screening cutoff): 10 s on 16 vCPUs (AMD EPYC).", "Our DFT code, DD-RSH-CAM single point (8 atoms, 75 k-points): 21 s on 16 vCPUs (AMD EPYC).", "Our DFT code, DD-RSH-CAM's screened stand-in single point with band energies (8 atoms, 75 k-points, bands at 1 k-point): 25 s on 16 vCPUs (Intel Xeon).", "Our DFT code, r²SCAN single point (8 atoms, 75 k-points): 5 s on 4 vCPUs (Intel Xeon).", "Our DFT code, HSE06 single point with band energies (8 atoms, 75 k-points, bands at 1 k-point): 31 s on 16 vCPUs (Intel Xeon).", "Our DFT code, r²SCAN single point with band energies (8 atoms, 147 k-points, bands at 4 k-points): 4 s on 4 vCPUs (AMD EPYC 9R45).", "Our DFT code, r²SCAN DFPT Γ-point phonons, permittivity and Born charges with their ground state (8 atoms, 5×5×5 k-mesh, further k-points of its own for the field's response): 23 s on 16 vCPUs (AMD EPYC).", "Our DFT code, r²SCAN DFPT Γ-point phonons with their ground state (8 atoms, 432 k-points): 28 s on 16 vCPUs (AMD EPYC).", "pydefect, finite-size charge corrections, 31 runs: 1 to 4 s each on 4 vCPUs, summing to 60 s.", "Its runs, timed or not, include those on the perfect crystal, and the semilocal search for the defect's structures."]}}